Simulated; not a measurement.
{"formula": "Ag2CuAsS4", "space_group": "I-4", "property": "electronic permittivity and Born charges", "method": {"name": "HSE06 perturbation theory, with the ions held, on the structure from r²SCAN", "program": "dft", "known_error": "In our tests of HSE06 on 19 crystals without moments, the electronic permittivity was typically 2% from the measured one, and at worst 35% too low."}, "notes": ["The structure's stability wasn't tested in HSE06.", "The remaining notes are on the crystal's structure and ground state.", "r²SCAN puts Cu's and Ag's filled d levels too high, so such a compound's gap is typically 0.6 to 1.1 eV too narrow, and can close."], "caution": "Some of these results are doubtful; see the notes after them.", "values": {"electronic_permittivity": null, "refractive_index": null, "principal_refractive_indices": null, "birefringence": null, "reflectance_below_the_gap": null, "electronic_polarisability_Å3_per_formula_unit": null, "electronic_permittivity_tensor": null, "born_charges_e": null}, "structure": {"cell": {"a": 5.696, "c": 10.343}, "sites": [["Ag", "2a", 0, 0, 0], ["Ag", "2c", 0, 0.5, 0.25], ["Cu", "2b", 0, 0, 0.5], ["As", "2d", 0, 0.5, 0.75], ["S", "8g", 0.2045, 0.2574, 0.6251]], "relaxed_in": "r²SCAN", "starting_structure": "a calculated one from the Alexandria database"}, "ground_state": {"method": "r²SCAN", "program": "dft", "energy_above_hull_meV_per_atom": 13, "magnetic_order": "none"}, "notes_on_the_results": {"notes": ["The numbers that follow are only as calculated, and are too unsure to count as results. The response to a field didn't converge with the k-points of our usual mesh, and no finer one was run.", "Electronic permittivity ε∞, with the ions held: 7.12 in the plane of a and b and 7.30 along c, with a mean of 7.18. Well below the gap and above the vibrations, the mean gives a refractive index of 2.680, and the birefringence is 0.034, with the higher index for a field along c.", "Born charges in e, as means over directions: Ag1 +1.09, Ag2 +1.16 (principal values +0.76, +1.36 and +1.36), Cu +0.81, As +2.80, S −1.46 (principal values −2.21, −1.18 and −1.00).", "Where the gap without exact exchange is narrow or closed, as it is here, HSE06's electronic permittivity can be far off."]}, "run_times": {"this_property": ["HSE06 single point (8 atoms, 4×4×4 k-mesh): 18 s on 16 vCPUs (AMD EPYC).", "HSE06 DFPT permittivity and Born charges with their ground state (8 atoms, 4×4×4 k-mesh): 7.5 min on 16 vCPUs (AMD EPYC).", "Together these used 2.1 vCPU-hours."]}}